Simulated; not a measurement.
{"formula": "BaGe3", "space_group": "P6_3/mmc", "property": "electron–phonon coupling and superconductivity", "method": {"name": "An attempt at harmonic phonons and their coupling to the electrons by linear response in r²SCAN, without spin–orbit coupling, and then at the isotropic Eliashberg equations, with an assumed μ* of 0.13, the conventional value (arXiv:cond-mat/9604124), which we take at the phonons' root mean square energy", "program": "dft", "known_error": "In our tests, several metals that have been made had an imaginary phonon in PBEsol, and of the 48 that didn't, three had one in r²SCAN."}, "notes": ["The DFT code relaxed the crystal again in r²SCAN, where its volume is the same. Linear response gave its harmonic phonons and their coupling to the electrons, on a mesh that stands for a supercell 15 Å wide. The electrons' smearing of 0.4 eV, with which the phonons were calculated, can hide a weak charge-density wave. For the sums over the Fermi surface, the phonons and their coupling were interpolated onto a much denser mesh."], "caution": "Some of these results are doubtful; see the notes after them.", "structure": {"cell": {"a": 6.849, "c": 5.131}, "sites": [["Ba", "2c", "1/3", "2/3", 0.25], ["Ge", "6h", 0.8746, 0.7492, 0.25]], "relaxed_in": "r²SCAN", "starting_structure": "a calculated one from the Materials Project"}, "values": {"electron_phonon_coupling_lambda": null, "superconducting_temperature_K": null}, "measured": ["The measured superconducting critical temperature is 3.9 K, by magnetic susceptibility, on a polycrystal (Castillo Rojas, thesis, 2016)."], "ground_state": {"method": "r²SCAN", "program": "dft", "energy_above_hull_meV_per_atom": 83, "magnetic_order": "none"}, "notes_on_the_results": {"notes": ["No value is given. Its phonons are real at the calculated wavevectors but come out imaginary between them, as they do in a crystal that is nearly unstable, or on a mesh that is too coarse. There were 2 runs, in which the phonons' mesh, the k-points and the Fermi surface's mesh stood for supercells of the following widths. At 14, 27 and 82 Å, some phonons came out imaginary between the calculated wavevectors, and λ was 1.31. At 15, 31 and 92 Å, some phonons came out imaginary between the calculated wavevectors, and λ was 1.20. No larger mesh was tried, by our limits on a calculation's memory and time.", "The run's numbers follow all the same. They may be far off.", "Coupling: λ = 1.20, with 0.28 states per eV per atom at r²SCAN's Fermi level. The density of states is averaged over much less than 0.1 eV, and a mean over that range differs from it. The phonons that couple have a logarithmic mean of 6.6 meV and a root mean square of 9.6 meV, so λ⟨ω²⟩ = 110 meV². That product goes inversely as the mass of the atoms that move, so it weighs light atoms most, and compares the strength of scattering only between crystals of like masses. The highest phonon is 30.9 meV.", "Phonons under 5.2 meV give half of λ. By wavevector, the 22% of the zone that couples most strongly gives half. The three lowest of the 24 branches give 58%. By the atoms that move, Ba gives 0.30 and Ge gives 0.90.", "Transition: the isotropic Eliashberg equations give 6.0 K with an assumed repulsion of μ* = 0.13 at the phonons' root mean square energy, 7.0 K with 0.10 and 5.1 K with 0.16. McMillan's formula gives 6.1 K, and Allen and Dynes's 6.6 K.", "The anisotropic equations, which let the gap vary over the Fermi surface as it can in a clean crystal, and follow the density of states away from the Fermi level, give 6.9 K. At a quarter of that temperature, the middle 90% of the states at the Fermi level have gaps of 0.61 to 1.51 meV, a spread of 84% of their mean.", "The coupling makes the electrons 1 + λ = 2.20 times as heavy, and with that their heat capacity over the temperature is γ = 5.87 mJ/(mol K²) per formula unit. The bands alone give a plasma energy of E = 5.6 eV and a Fermi speed of v = 1.06 × 10⁶ m/s, in the mean over directions. Without defects, the London penetration depth is then ħc√(1 + λ)/E = 52 nm. Mitrović's fit gives a superconducting gap of Δ = 1.05 meV for the isotropic transition, and so a coherence length of ħv/(πΔ(1 + λ)) = 96.1 nm.", "With an eighth of the points on the mesh for the Fermi surface, λ comes out 2% higher, and the transition 0.2 K higher. The full mesh's density of states is within 3% of the converged one. These numbers are from the run at 15, 31 and 92 Å. At q = (0, 0, 0.5) and q = (0.5, 0, 0.5) in the reciprocal axes of the cell that is given, where a distortion would double the primitive cell, the phonons are merely interpolated, so an instability there could be missed. The usual correction of the interpolated phonons, from a finer mesh of k-points, couldn't be had, so they are interpolated plainly, which can put λ a fifth or more off.", "The remaining notes are on the crystal's structure and ground state.", "Learned potentials relaxed some other structures of this formula and put them higher, and DFT didn't calculate them, so one may still be lower."]}, "run_times": {"this_property": ["r²SCAN single point, 2 runs (8 atoms): 5 s (80 k-points) and 21 s (490 k-points) on 4 vCPUs (Intel Xeon).", "r²SCAN relaxation, 2 runs (8 atoms): 22 s (288 k-points, 5 steps) and 36 s (490 k-points, 7 steps) on 4 vCPUs (Intel Xeon).", "r²SCAN DFPT electron–phonon coupling with its ground state, Boltzmann resistivity and Eliashberg equations (8 atoms, 96 k-points, 12-point q-mesh, 2,592-point fine k- and q-mesh): 5.5 min on 16 vCPUs (AMD EPYC).", "r²SCAN DFPT electron–phonon coupling with its ground state, Boltzmann resistivity and Eliashberg equations (8 atoms, 6×6×6 k-mesh, 3×3×3 q-mesh, 18×18×18 fine k- and q-mesh): 7.1 min on 60 vCPUs (AMD EPYC).", "Together these used 8.7 vCPU-hours."]}}